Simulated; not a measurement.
{"formula": "K3Sc(BO3)2", "space_group": "P-3m1", "property": "electric field gradients and quadrupole couplings", "method": {"name": "r²SCAN", "program": "dft", "known_error": "In our tests on 74 crystals, 83 quadrupole couplings of various elements lay typically 10% from the measured ones, and within 25% four times in five, though small ones can be far off."}, "notes": ["The gradients are for atoms at rest. Vzz is the tensor's principal value of largest size. A coupling is the size of eQVzz/h, for the isotope's tabulated quadrupole moment Q (Stone, IAEA, INDC(NDS)-0833, 2021). A site's number counts its element's sites in the structure's order.", "The remaining notes are on the crystal's structure and ground state.", "The gap in r²SCAN is typically 20 to 30% too narrow, by our tests."], "structure": {"cell": {"a": 5.372, "c": 6.667}, "sites": [["K", "1a", 0, 0, 0], ["K", "2d", "1/3", "2/3", 0.2574], ["Sc", "1b", 0, 0, 0.5], ["B", "2d", "1/3", "2/3", 0.6889], ["O", "6i", 0.1846, 0.8154, 0.6891]], "relaxed_in": "r²SCAN", "starting_structure": "a calculated one from the Alexandria database"}, "values": {"sites": {"K1": {"Vzz_1e21_V_per_m2": -4.92, "asymmetry": 0.0, "isotope": "39K", "quadrupole_coupling_size_MHz": 7.17, "highest_NQR_line_MHz": 3.58}, "K2": {"Vzz_1e21_V_per_m2": 6.47, "asymmetry": 0.0, "isotope": "39K", "quadrupole_coupling_size_MHz": 9.44, "highest_NQR_line_MHz": 4.72}, "Sc": {"Vzz_1e21_V_per_m2": 0.86, "asymmetry": 0.0, "isotope": "45Sc", "quadrupole_coupling_size_MHz": 4.58, "highest_NQR_line_MHz": 0.981}, "B": {"Vzz_1e21_V_per_m2": 2.68, "asymmetry": 0.0, "Vzz_axis": "along c", "isotope": "11B", "quadrupole_coupling_size_MHz": 2.63, "highest_NQR_line_MHz": 1.31}, "O": {"Vzz_1e21_V_per_m2": -7.09, "asymmetry": 0.64, "isotope": "17O", "quadrupole_coupling_size_MHz": 4.39, "highest_NQR_line_MHz": 1.23}}}, "ground_state": {"method": "r²SCAN", "program": "dft", "energy_above_hull_meV_per_atom": 0, "magnetic_order": "none"}, "notes_on_the_results": {"notes": ["By Löwdin's projections, B's p orbital along the axis of Vzz holds 0.59 electrons, and the two across it 0.65 each on average. These counts move charge from anions to cations, so they compare only between sites with like neighbours, and to about 0.03 electron. In our tests an imbalance of under 0.2 electron followed the gradient poorly."]}, "run_times": {"this_property": ["r²SCAN single point with electric field gradients (12 atoms, 288 k-points): 12 s on 4 vCPUs (Intel Xeon).", "r²SCAN single point (12 atoms, 288 k-points): 14 s on 4 vCPUs (Intel Xeon).", "Together these used 1.7 vCPU-minutes."]}}